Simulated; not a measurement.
{"material": "Zn₀.₈₇₅Mg₀.₁₂₅S/GaAs₀.₁₈₇₅P₀.₈₁₂₅ on Zn₀.₈₇₅Mg₀.₁₂₅S(110)", "family": "junctions between semiconductors of different families", "design": {"substrate": "Zn0.875Mg0.125S", "face": "110", "first": "Zn0.875Mg0.125S", "second": "GaAs0.1875P0.8125"}, "junction": "Zn₀.₈₇₅Mg₀.₁₂₅S/GaAs₀.₁₈₇₅P₀.₈₁₂₅ on Zn₀.₈₇₅Mg₀.₁₂₅S(110)", "substrate": "Zn0.875Mg0.125S", "face": "110", "method": "VASP. Each layer is strained to the substrate's lattice and relaxed in r²SCAN+rVV10. Its band edges are HSE06's, plus the shift that spin–orbit coupling gives the valence edge in r²SCAN. A superlattice of the two, relaxed in r²SCAN, lines them up. An alloy's conduction edge is the centre of its lowest unfolded valley. Its valence edge comes from the centre of its cell's three top levels, split again by the standard three-band formula, with its parents' calculated splitting under this strain and the cell's own strength of spin–orbit coupling.", "check_against_measurements": {"summary": "Against 14 measured junctions between families, the barrier for holes missed by 0.38 eV on average and by up to 0.75. Ten have germanium or its tin alloy as one side, six of them from one laboratory, and all ten steps came out too large in size. Only two join a III–V to a II–VI, and both came out about 0.2 eV too small. The other two, with silicon and copper chloride, came out 0.6 eV too small, and silicon-rich layers were left out of these rules after that was seen. Ten were measured on (001), where the offset depends on the interface's make-up, and all were calculated on (110). Barriers for electrons missed by 0.34 on average, their changes were no better than predicting none, and the gaps weren't scored.", "properties": {"barrier for holes": {"bar": "missed, with values 0.38 eV off on average against a bar of 0.34, though its error in a change is 0.17 where predicting no change has 0.49", "least_change_taken_as_resolved": "0.65 eV"}}, "failed": {"barrier for electrons": "an error in a change of 0.34 eV, against a bar of 0.17 and 0.33 for predicting no change"}}, "limits": "The atoms are at rest and the interfaces abrupt. Each layer is taken as coherent and uniform, whether or not it could be grown so. This method's gaps are mostly too small, by up to about 0.3 eV in cubic III–V compounds, 0.5 in cubic II–VI ones and 0.9 in ZnO, so it can close a narrow gap that is really open. Real interfaces between families mix and dope each other, which is left out. Against the centre of the top levels in cells of 256 atoms, in r²SCAN without spin–orbit coupling, an alloy's valence edge was mostly within 0.04 eV, but up to 0.12 too low in alloys of very unlike anions, whose highest, partly localised level lay up to 0.18 above it. The small cell also mixes the valleys, so the conduction edge can lie 0.3 eV above the cell's lowest level, and is then uncertain by about 0.1.", "definition": "A barrier is the step in energy that a carrier meets in passing from the first layer into the second, as the mean of the superlattice's two interfaces. For electrons it is the second layer's conduction edge less the first's, and for holes the first layer's valence edge less the second's.", "barriers_eV": {"HSE06": {"electrons": -0.114, "holes": -1.425}, "HSE06 with spin–orbit coupling": {"electrons": -0.114, "holes": -1.439}}, "alignment_as_calculated": "of type I, with both carriers in the second layer, though its smaller barrier is near enough to zero for the method's error to change the type", "first_layer": {"material": "Zn0.875Mg0.125S", "cell": "one special quasirandom structure of 32 atoms", "unstrained_a_by_Vegards_law_A": 5.406, "mean_strain_in_plane_percent": 0.0, "strain_along_growth_axis_percent": -0.01, "mean_tensile_stress_in_plane_GPa": 0.0, "mean_bond_lengths_A": {"Mg–S": 2.409, "Zn–S": 2.331}, "band_gap_eV": {"HSE06": 3.487, "HSE06 with spin–orbit coupling": 3.468}, "HSE06_valleys_above_conduction_edge_eV": {"Γ": [0.0], "X": [0.88, 0.89, 0.88], "Δ": [1.04, 1.05, 1.04], "L": [1.2, 1.2, 1.2, 1.2]}, "splitting_of_top_two_valence_bands_from_its_parents_under_this_strain_eV": 0.0, "small_cells_own_highest_level_above_the_valence_edge_eV": 0.001, "structure_before_relaxing": {"cell_A": [[7.645, 0.0, 0.0], [0.0, 10.812, 0.0], [0.0, 0.0, 7.645]], "symbols": ["Zn", "S", "Zn", "S", "Zn", "S", "Zn", "S", "Zn", "S", "Zn", "S", "Zn", "S", "Zn", "S", "Zn", "S", "Zn", "S", "Mg", "S", "Zn", "S", "Zn", "S", "Zn", "S", "Zn", "S", "Mg", "S"], "positions_A": [[0.0, 0.0, 0.956], [0.0, 1.352, 2.867], [1.911, 2.703, 2.867], [1.911, 4.054, 0.956], [0.0, 0.0, 4.778], [0.0, 1.352, 6.69], [1.911, 2.703, 6.69], [1.911, 4.054, 4.778], [0.0, 5.406, 0.956], [0.0, 6.758, 2.867], [1.911, 8.109, 2.867], [1.911, 9.46, 0.956], [0.0, 5.406, 4.778], [0.0, 6.758, 6.69], [1.911, 8.109, 6.69], [1.911, 9.46, 4.778], [3.823, 0.0, 0.956], [3.823, 1.352, 2.867], [5.734, 2.703, 2.867], [5.734, 4.054, 0.956], [3.823, 0.0, 4.778], [3.823, 1.352, 6.69], [5.734, 2.703, 6.69], [5.734, 4.054, 4.778], [3.823, 5.406, 0.956], [3.823, 6.758, 2.867], [5.734, 8.109, 2.867], [5.734, 9.46, 0.956], [3.823, 5.406, 4.778], [3.823, 6.758, 6.69], [5.734, 8.109, 6.69], [5.734, 9.46, 4.778]]}, "structure_after_relaxing": {"cell_A": [[7.645, 0.0, 0.0], [0.0, 10.812, 0.0], [0.0, 0.0, 7.645]], "symbols": ["Zn", "S", "Zn", "S", "Zn", "S", "Zn", "S", "Zn", "S", "Zn", "S", "Zn", "S", "Zn", "S", "Zn", "S", "Zn", "S", "Mg", "S", "Zn", "S", "Zn", "S", "Zn", "S", "Zn", "S", "Mg", "S"], "positions_A": [[0.011, 0.014, 0.965], [0.009, 1.366, 2.867], [1.902, 2.716, 2.856], [1.904, 4.055, 0.964], [0.013, 0.011, 4.769], [0.003, 1.354, 6.689], [1.9, 2.72, 6.702], [1.91, 4.036, 4.771], [0.011, 5.392, 0.967], [-0.001, 6.743, 2.86], [1.901, 8.093, 2.857], [1.913, 9.46, 0.955], [0.013, 5.387, 4.764], [0.048, 6.689, 6.692], [1.896, 8.086, 6.7], [1.861, 9.41, 4.781], [3.812, 0.021, 0.969], [3.822, 1.421, 2.816], [5.751, 2.722, 2.857], [5.742, 4.072, 0.959], [3.809, 0.026, 4.775], [3.824, 1.41, 6.749], [5.75, 2.722, 6.701], [5.737, 4.055, 4.777], [3.811, 5.39, 0.968], [3.824, 6.756, 2.865], [5.745, 8.099, 2.851], [5.732, 9.509, 1.0], [3.811, 5.387, 4.764], [3.762, 6.699, 6.688], [5.735, 8.085, 6.69], [5.782, 9.464, 4.723]]}}, "second_layer": {"material": "GaAs0.1875P0.8125", "cell": "one special quasirandom structure of 32 atoms", "unstrained_a_by_Vegards_law_A": 5.476, "mean_strain_in_plane_percent": -1.28, "strain_along_growth_axis_percent": 0.66, "mean_tensile_stress_in_plane_GPa": -2.5, "mean_bond_lengths_A": {"Ga–As": 2.407, "Ga–P": 2.345}, "band_gap_eV": {"HSE06": 1.948, "HSE06 with spin–orbit coupling": 1.916}, "HSE06_valleys_above_conduction_edge_eV": {"X": [0.16, 0.16, 0.0], "Δ": [0.15, 0.15, 0.02], "L": [0.49, 0.5, 0.28, 0.28], "Γ": [0.69]}, "splitting_of_top_two_valence_bands_from_its_parents_under_this_strain_eV": 0.07, "small_cells_own_highest_level_above_the_valence_edge_eV": -0.002, "structure_before_relaxing": {"cell_A": [[7.645, 0.0, 0.0], [0.0, 10.812, 0.0], [0.0, 0.0, 7.804]], "symbols": ["Ga", "As", "Ga", "As", "Ga", "P", "Ga", "P", "Ga", "As", "Ga", "P", "Ga", "P", "Ga", "P", "Ga", "P", "Ga", "P", "Ga", "P", "Ga", "P", "Ga", "P", "Ga", "P", "Ga", "P", "Ga", "P"], "positions_A": [[0.0, 0.0, 0.976], [0.0, 1.352, 2.927], [1.911, 2.703, 2.927], [1.911, 4.054, 0.976], [0.0, 0.0, 4.878], [0.0, 1.352, 6.829], [1.911, 2.703, 6.829], [1.911, 4.054, 4.878], [0.0, 5.406, 0.976], [0.0, 6.758, 2.927], [1.911, 8.109, 2.927], [1.911, 9.46, 0.976], [0.0, 5.406, 4.878], [0.0, 6.758, 6.829], [1.911, 8.109, 6.829], [1.911, 9.46, 4.878], [3.823, 0.0, 0.976], [3.823, 1.352, 2.927], [5.734, 2.703, 2.927], [5.734, 4.054, 0.976], [3.823, 0.0, 4.878], [3.823, 1.352, 6.829], [5.734, 2.703, 6.829], [5.734, 4.054, 4.878], [3.823, 5.406, 0.976], [3.823, 6.758, 2.927], [5.734, 8.109, 2.927], [5.734, 9.46, 0.976], [3.823, 5.406, 4.878], [3.823, 6.758, 6.829], [5.734, 8.109, 6.829], [5.734, 9.46, 4.878]]}, "structure_after_relaxing": {"cell_A": [[7.645, 0.0, 0.0], [0.0, 10.812, 0.0], [0.0, 0.0, 7.796]], "symbols": ["Ga", "As", "Ga", "As", "Ga", "P", "Ga", "P", "Ga", "As", "Ga", "P", "Ga", "P", "Ga", "P", "Ga", "P", "Ga", "P", "Ga", "P", "Ga", "P", "Ga", "P", "Ga", "P", "Ga", "P", "Ga", "P"], "positions_A": [[0.002, -0.028, 0.93], [-0.007, 1.33, 2.93], [1.953, 2.711, 2.97], [1.924, 4.045, 0.961], [-0.006, -0.038, 4.916], [-0.008, 1.335, 6.814], [1.92, 2.664, 6.777], [1.926, 4.051, 4.888], [-0.044, 5.415, 0.929], [-0.006, 6.758, 2.93], [1.952, 8.151, 2.923], [1.926, 9.452, 0.96], [-0.003, 5.379, 4.917], [-0.007, 6.765, 6.813], [1.922, 8.106, 6.821], [1.926, 9.452, 4.886], [3.822, 0.018, 0.966], [3.831, 1.333, 2.931], [5.694, 2.744, 2.925], [5.718, 4.045, 0.96], [3.83, 0.008, 4.88], [3.83, 1.331, 6.814], [5.723, 2.699, 6.819], [5.72, 4.046, 4.886], [3.863, 5.461, 0.967], [3.83, 6.762, 2.93], [5.694, 8.163, 2.929], [5.72, 9.455, 0.96], [3.826, 5.425, 4.881], [3.83, 6.76, 6.815], [5.724, 8.118, 6.815], [5.72, 9.452, 4.886]]}}, "superlattice_before_relaxing": {"cell_A": [[7.645, 0.0, 0.0], [0.0, 10.812, 0.0], [0.0, 0.0, 30.881]], "symbols": ["Zn", "S", "Zn", "S", "Zn", "S", "Zn", "S", "Zn", "S", "Zn", "S", "Zn", "S", "Zn", "S", "Zn", "S", "Zn", "S", "Mg", "S", "Zn", "S", "Zn", "S", "Zn", "S", "Zn", "S", "Mg", "S", "Zn", "S", "Zn", "S", "Zn", "S", "Zn", "S", "Zn", "S", "Zn", "S", "Zn", "S", "Zn", "S", "Zn", "S", "Zn", "S", "Mg", "S", "Zn", "S", "Zn", "S", "Zn", "S", "Zn", "S", "Mg", "S", "Ga", "As", "Ga", "As", "Ga", "P", "Ga", "P", "Ga", "As", "Ga", "P", "Ga", "P", "Ga", "P", "Ga", "P", "Ga", "P", "Ga", "P", "Ga", "P", "Ga", "P", "Ga", "P", "Ga", "P", "Ga", "P", "Ga", "As", "Ga", "As", "Ga", "P", "Ga", "P", "Ga", "As", "Ga", "P", "Ga", "P", "Ga", "P", "Ga", "P", "Ga", "P", "Ga", "P", "Ga", "P", "Ga", "P", "Ga", "P", "Ga", "P", "Ga", "P"], "positions_A": [[0.011, 0.014, 0.965], [0.009, 1.366, 2.867], [1.902, 2.716, 2.856], [1.904, 4.055, 0.964], [0.013, 0.011, 4.769], [0.003, 1.354, 6.689], [1.9, 2.72, 6.702], [1.91, 4.036, 4.771], [0.011, 5.392, 0.967], [7.645, 6.743, 2.86], [1.901, 8.093, 2.857], [1.913, 9.46, 0.955], [0.013, 5.387, 4.764], [0.048, 6.689, 6.692], [1.896, 8.086, 6.7], [1.861, 9.41, 4.781], [3.812, 0.021, 0.969], [3.822, 1.421, 2.816], [5.751, 2.722, 2.857], [5.742, 4.072, 0.959], [3.809, 0.026, 4.775], [3.824, 1.41, 6.749], [5.75, 2.722, 6.701], [5.737, 4.055, 4.777], [3.811, 5.39, 0.968], [3.824, 6.756, 2.865], [5.745, 8.099, 2.851], [5.732, 9.509, 1.0], [3.811, 5.387, 4.764], [3.762, 6.699, 6.688], [5.735, 8.085, 6.69], [5.782, 9.464, 4.723], [0.011, 0.014, 8.61], [0.009, 1.366, 10.512], [1.902, 2.716, 10.501], [1.904, 4.055, 8.609], [0.013, 0.011, 12.413], [0.003, 1.354, 14.333], [1.9, 2.72, 14.347], [1.91, 4.036, 12.415], [0.011, 5.392, 8.612], [7.645, 6.743, 10.505], [1.901, 8.093, 10.502], [1.913, 9.46, 8.6], [0.013, 5.387, 12.409], [0.048, 6.689, 14.336], [1.896, 8.086, 14.345], [1.861, 9.41, 12.426], [3.812, 0.021, 8.614], [3.822, 1.421, 10.461], [5.751, 2.722, 10.502], [5.742, 4.072, 8.603], [3.809, 0.026, 12.42], [3.824, 1.41, 14.394], [5.75, 2.722, 14.346], [5.737, 4.055, 12.422], [3.811, 5.39, 8.613], [3.824, 6.756, 10.51], [5.745, 8.099, 10.496], [5.732, 9.509, 8.644], [3.811, 5.387, 12.409], [3.762, 6.699, 14.333], [5.735, 8.085, 14.334], [5.782, 9.464, 12.368], [0.002, 10.784, 16.219], [7.639, 1.33, 18.219], [1.953, 2.711, 18.259], [1.924, 4.045, 16.251], [7.639, 10.774, 20.205], [7.637, 1.335, 22.103], [1.92, 2.664, 22.067], [1.926, 4.051, 20.178], [7.601, 5.415, 16.218], [7.639, 6.758, 18.22], [1.952, 8.151, 18.212], [1.926, 9.452, 16.25], [7.642, 5.379, 20.206], [7.638, 6.765, 22.102], [1.922, 8.106, 22.11], [1.926, 9.452, 20.175], [3.822, 0.018, 16.256], [3.831, 1.333, 18.22], [5.694, 2.744, 18.214], [5.718, 4.045, 16.249], [3.83, 0.008, 20.17], [3.83, 1.331, 22.103], [5.723, 2.699, 22.108], [5.72, 4.046, 20.175], [3.863, 5.461, 16.256], [3.83, 6.762, 18.22], [5.694, 8.163, 18.218], [5.72, 9.455, 16.25], [3.826, 5.425, 20.17], [3.83, 6.76, 22.104], [5.724, 8.118, 22.104], [5.72, 9.452, 20.175], [0.002, 10.784, 24.015], [7.639, 1.33, 26.014], [1.953, 2.711, 26.055], [1.924, 4.045, 24.046], [7.639, 10.774, 28.001], [7.637, 1.335, 29.899], [1.92, 2.664, 29.862], [1.926, 4.051, 27.973], [7.601, 5.415, 24.014], [7.639, 6.758, 26.015], [1.952, 8.151, 26.008], [1.926, 9.452, 24.045], [7.642, 5.379, 28.001], [7.638, 6.765, 29.898], [1.922, 8.106, 29.906], [1.926, 9.452, 27.971], [3.822, 0.018, 24.051], [3.831, 1.333, 26.016], [5.694, 2.744, 26.01], [5.718, 4.045, 24.045], [3.83, 0.008, 27.965], [3.83, 1.331, 29.899], [5.723, 2.699, 29.904], [5.72, 4.046, 27.971], [3.863, 5.461, 24.052], [3.83, 6.762, 26.015], [5.694, 8.163, 26.014], [5.72, 9.455, 24.045], [3.826, 5.425, 27.966], [3.83, 6.76, 29.9], [5.724, 8.118, 29.9], [5.72, 9.452, 27.971]]}, "superlattice_after_relaxing": {"cell_A": [[7.645, 0.0, 0.0], [0.0, 10.812, 0.0], [0.0, 0.0, 30.881]], "symbols": ["Zn", "S", "Zn", "S", "Zn", "S", "Zn", "S", "Zn", "S", "Zn", "S", "Zn", "S", "Zn", "S", "Zn", "S", "Zn", "S", "Mg", "S", "Zn", "S", "Zn", "S", "Zn", "S", "Zn", "S", "Mg", "S", "Zn", "S", "Zn", "S", "Zn", "S", "Zn", "S", "Zn", "S", "Zn", "S", "Zn", "S", "Zn", "S", "Zn", "S", "Zn", "S", "Mg", "S", "Zn", "S", "Zn", "S", "Zn", "S", "Zn", "S", "Mg", "S", "Ga", "As", "Ga", "As", "Ga", "P", "Ga", "P", "Ga", "As", "Ga", "P", "Ga", "P", "Ga", "P", "Ga", "P", "Ga", "P", "Ga", "P", "Ga", "P", "Ga", "P", "Ga", "P", "Ga", "P", "Ga", "P", "Ga", "As", "Ga", "As", "Ga", "P", "Ga", "P", "Ga", "As", "Ga", "P", "Ga", "P", "Ga", "P", "Ga", "P", "Ga", "P", "Ga", "P", "Ga", "P", "Ga", "P", "Ga", "P", "Ga", "P", "Ga", "P"], "positions_A": [[0.001, -0.002, 0.926], [0.005, 1.288, 2.877], [1.904, 2.634, 2.828], [1.908, 4.024, 0.949], [0.011, -0.072, 4.767], [0.002, 1.267, 6.682], [1.904, 2.627, 6.669], [1.913, 3.949, 4.747], [0.003, 5.407, 0.894], [7.645, 6.648, 2.87], [1.899, 7.994, 2.845], [1.911, 9.41, 0.965], [0.012, 5.293, 4.766], [0.048, 6.603, 6.685], [1.9, 7.998, 6.679], [1.861, 9.326, 4.762], [3.825, -0.014, 0.884], [3.824, 1.332, 2.792], [5.747, 2.639, 2.835], [5.74, 4.021, 0.943], [3.809, -0.065, 4.745], [3.823, 1.31, 6.725], [5.745, 2.63, 6.677], [5.735, 3.966, 4.759], [3.823, 5.401, 0.905], [3.823, 6.668, 2.877], [5.746, 7.995, 2.823], [5.738, 9.41, 0.951], [3.813, 5.298, 4.767], [3.773, 6.618, 6.683], [5.743, 8.006, 6.659], [5.781, 9.378, 4.685], [0.01, -0.073, 8.6], [0.005, 1.283, 10.495], [1.901, 2.629, 10.46], [1.906, 3.964, 8.573], [0.006, -0.087, 12.382], [-0.015, 1.275, 14.298], [1.902, 2.644, 14.32], [1.911, 3.942, 12.372], [0.009, 5.295, 8.597], [7.645, 6.646, 10.488], [1.902, 7.998, 10.482], [1.912, 9.369, 8.582], [0.013, 5.286, 12.387], [0.06, 6.638, 14.302], [1.907, 8.093, 14.39], [1.857, 9.321, 12.394], [3.812, -0.067, 8.601], [3.818, 1.326, 10.455], [5.743, 2.634, 10.485], [5.739, 3.976, 8.582], [3.809, -0.082, 12.404], [3.838, 1.324, 14.38], [5.743, 2.709, 14.39], [5.736, 3.963, 12.402], [3.813, 5.297, 8.599], [3.823, 6.66, 10.497], [5.744, 7.998, 10.455], [5.732, 9.419, 8.614], [3.812, 5.284, 12.39], [3.768, 6.658, 14.297], [5.744, 8.043, 14.311], [5.78, 9.369, 12.317], [-0.003, 10.803, 16.291], [7.641, 1.429, 18.23], [1.952, 2.81, 18.296], [1.926, 4.054, 16.246], [7.638, 10.86, 20.215], [7.636, 1.424, 22.115], [1.918, 2.754, 22.095], [1.923, 4.147, 20.21], [7.618, 5.407, 16.299], [7.637, 6.856, 18.223], [1.953, 8.249, 18.229], [1.929, 9.502, 16.244], [7.64, 5.474, 20.215], [7.639, 6.853, 22.117], [1.921, 8.195, 22.131], [1.925, 9.538, 20.197], [3.817, 0.058, 16.36], [3.825, 1.434, 18.262], [5.692, 2.842, 18.237], [5.716, 4.094, 16.253], [3.831, 0.091, 20.196], [3.828, 1.423, 22.122], [5.723, 2.789, 22.128], [5.72, 4.138, 20.199], [3.846, 5.465, 16.325], [3.828, 6.854, 18.227], [5.69, 8.265, 18.25], [5.707, 9.529, 16.29], [3.825, 5.516, 20.183], [3.829, 6.849, 22.119], [5.724, 8.203, 22.138], [5.72, 9.535, 20.215], [0.001, 10.876, 24.029], [7.635, 1.416, 26.033], [1.952, 2.794, 26.088], [1.924, 4.131, 24.079], [7.643, 10.875, 28.032], [7.648, 1.397, 29.952], [1.917, 2.724, 29.868], [1.928, 4.145, 28.006], [7.603, 5.502, 24.027], [7.639, 6.849, 26.027], [1.952, 8.244, 26.024], [1.925, 9.544, 24.063], [7.646, 5.475, 28.015], [7.648, 6.809, 29.934], [1.919, 8.132, 29.856], [1.929, 9.552, 27.987], [3.822, 0.107, 24.064], [3.833, 1.424, 26.022], [5.695, 2.838, 26.026], [5.718, 4.136, 24.063], [3.828, 0.117, 27.975], [3.823, 1.394, 29.925], [5.731, 2.72, 29.855], [5.719, 4.144, 27.986], [3.862, 5.548, 24.067], [3.831, 6.856, 26.025], [5.696, 8.257, 26.039], [5.72, 9.546, 24.071], [3.825, 5.528, 27.977], [3.823, 6.801, 29.937], [5.729, 8.126, 29.857], [5.719, 9.551, 28.001]]}, "run_times": ["r²SCAN+rVV10 relaxation of a strained layer in VASP, 2 runs (32 atoms): 972 to 2,233 s each on 16 vCPUs (AMD EPYC, Intel Xeon).", "r²SCAN and HSE06 levels of a strained layer in VASP, 2 runs (32 atoms): 1,680 to 2,049 s each on 16 vCPUs (AMD EPYC).", "r²SCAN levels of a strained layer, without and with spin–orbit coupling, in VASP, 2 runs (32 atoms): 688 to 696 s each on 16 vCPUs (AMD EPYC, Intel Xeon).", "r²SCAN relaxation of the superlattice in VASP (128 atoms): 3,099 s on 60 vCPUs (AMD EPYC)."]}